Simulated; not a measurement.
{"formula": "WAl", "space_group": "Fd-3m", "property": "relaxed structure and formation energy", "method": {"name": "r²SCAN", "program": "our DFT code", "known_error": "On alloys and other crystals with few anions or none in our tests, it missed measured formation enthalpies by 0.05 eV per atom and volumes by 1.5% on average. Its competing phases and elements may have used any of our builds. Put on one zero, their energies agreed within 0.13 meV per atom in nine of ten, but about one magnetic run in fifty ended in another state."}, "notes": ["A learned potential took the relaxation's first steps, and DFT finished it. No distortion of lower symmetry was looked for, except any that an order of spins or orbitals brings, so the crystal may be unstable against one.", "The values with spin–orbit coupling rest on a further run, with no atom moved. All the others leave it out. In our tests on six compounds, our DFT code and VASP differed by 0.01 eV per atom on average in the coupling's effect on the formation energy.", "The hull is built from a list of measured and predicted phases of these elements, in the same method. Most of those were relaxed by a learned potential and then loosely by DFT, which in a few left the potential's cell as it was.", "In our tests the cohesive energies of 22 transition metals missed by 0.4 eV per atom on average, and a compound carries its elements' errors in proportion.", "The states at the Fermi level are averaged over about 0.1 eV.", "The formation energy is relative to bcc W and fcc Al."], "values": {"formation_energy_eV_per_atom": -0.065, "energy_above_hull_meV_per_atom": 78, "cohesive_energy_eV_per_atom": 5.85, "band_gap_eV": 0.0, "states_at_fermi_level_per_eV_per_atom": 0.18, "unenhanced_sommerfeld_coefficient_mJ_per_K2_per_mol_of_atoms": 0.42, "density_g_per_cm3": 11.64, "volume_Å3_per_atom": 15.04, "magnetic_order": "none", "formation_energy_with_spin_orbit_eV_per_atom": -0.051, "band_gap_with_spin_orbit_eV": 0.0, "states_at_fermi_level_with_spin_orbit_per_eV_per_atom": 0.16, "dimensions_of_bonding": 3, "is_polar": false, "nearest_neighbours_Å": {"W–Al": 2.69, "W–W": 2.69}, "neighbours": {"W": "4 W at 2.69 Å and 10 Al (4 at 2.69 and 6 at 3.11 Å)", "Al": "10 W (4 at 2.69 and 6 at 3.11 Å) and 4 Al at 2.69 Å"}, "lowest_mixture_of_other_formulas": [{"formula": "W3Al8", "space_group": "C2/m", "share_of_atoms": 0.524, "formation_energy_eV_per_atom": -0.2, "structure_is_by_analogy": true}, {"formula": "W3Al", "space_group": "Pm-3n", "share_of_atoms": 0.476, "formation_energy_eV_per_atom": -0.082, "structure_is_by_analogy": true}], "energy_above_that_mixture_meV_per_atom": 78}, "structure": {"origin_choice": 2, "cell": {"a": 6.22}, "sites": [["W", "8a", 0.125, 0.125, 0.125], ["Al", "8b", 0.375, 0.375, 0.375]], "relaxed_in": "r²SCAN", "before_relaxation": {"source": "a calculated one from the Alexandria database", "space_group": "Fd-3m", "origin_choice": 2, "cell": {"a": 6.255}, "sites": [["W", "8a", 0.125, 0.125, 0.125], ["Al", "8b", 0.375, 0.375, 0.375]]}}, "notes_on_the_results": {"notes": ["Another structure of this formula, one from Alexandria in space group P4/nmm, lies 51 meV per atom below the crystal. That structure has a formation energy of −0.116 eV per atom and 15.4 Å³ per atom, and is listed with 4 atoms in its primitive cell. On its own mesh of k-points, that structure's gap is zero in r²SCAN.", "No lower state came from starting with parallel spins.", "It has no gap, as the valence and conduction bands overlap, by at least 0.56 eV.", "With spin–orbit coupling it has no gap, as the valence and conduction bands overlap by at least 0.43 eV. Without it there is none, as they overlap by at least 0.56 eV. The two overlaps come from different k-points, so a change in them needn't all be the coupling's."]}, "run_times": {"relaxation_and_ground_state": ["The learned potential PET-MAD, first guess at the structure, which DFT may not use (4 atoms): 11 s on 4 vCPUs (AMD EPYC).", "Our DFT code, r²SCAN single point, 4 runs (4 atoms): from 3 s (8×8×8 k-mesh, light settings) to 4 s (8×8×8 k-mesh, spin-polarised, light settings) on 4 vCPUs (Intel Xeon), summing to 15 s.", "Our DFT code, r²SCAN relaxation, 2 runs (4 atoms): 5 s (9×9×9 k-mesh, 5 steps) and 8 s (15×15×15 k-mesh, 4 steps) on 4 vCPUs (Intel Xeon).", "Our DFT code, r²SCAN single point with band energies, 4 runs (4 atoms, 9×9×9 k-mesh): from 5 s (bands at 132 k-points) to 7 s (bands at 376 k-points) on 4 vCPUs (Intel Xeon), summing to 22 s.", "Our DFT code, r²SCAN single point with density of states (4 atoms, 13×13×13 k-mesh): 10 s on 4 vCPUs (Intel Xeon).", "Our DFT code, r²SCAN+SOC single point with density of states (4 atoms, 13×13×13 k-mesh): 7 s on 16 vCPUs (Intel Xeon).", "Our DFT code, r²SCAN+SOC single point with band energies (4 atoms, 13×13×13 k-mesh, bands at 8 k-points): 20 s on 4 vCPUs (Intel Xeon).", "Together these used 7.9 vCPU-minutes."]}}